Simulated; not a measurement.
{"formula": "TlSn2SbO8", "space_group": "Cmmm", "property": "band gap", "method": {"name": "HSE06, without phonons or spin–orbit coupling, but for the values that name the coupling", "program": "dft", "known_error": "In our tests on 31 oxides and halides of Zn, Cd, Ga, In, Ge, Sn or Sb, HSE06's gap was nearly always narrower than the measured one, by 0.55 eV on average."}, "notes": ["HSE06's band edges were sought on its k-mesh, at points where the ground state's bands lie at or near their edges, and where its own levels pointed to a narrower gap. So a place that symmetry doesn't fix is usually taken from those bands, and is only rough.", "The change that spin–orbit coupling makes to the gap is from HSE06 made self-consistent with it.", "Coordinates of k are in the reciprocal axes of the conventional cell."], "structure": {"cell": {"a": 6.75, "b": 6.786, "c": 6.541}, "sites": [["Tl", "2a", 0, 0, 0], ["Sn", "4l", 0, 0.5, 0.253], ["Sb", "2d", 0, 0, 0.5], ["O", "4i", 0, 0.3179, 0], ["O", "4j", 0, 0.2997, 0.5], ["O", "8o", 0.197, 0, 0.2774]], "relaxed_in": "r²SCAN", "starting_structure": "a calculated one from the Alexandria database"}, "values": {"band_gap_eV": 1.73, "gap_type": "indirect", "valence_top_at": "near k = (0, 0.48, 0.5)", "conduction_bottom_at": "Γ", "least_direct_gap_eV": 2.06, "least_direct_gap_at": "Γ", "band_gap_with_spin_orbit_eV": 1.71, "least_direct_gap_with_spin_orbit_eV": 2.08}, "ground_state": {"method": "r²SCAN", "program": "dft", "energy_above_hull_meV_per_atom": 27, "band_gap_eV": 0.88, "band_gap_with_spin_orbit_eV": 0.87, "magnetic_order": "none"}, "run_times": {"this_property": ["HSE06 single point with band energies, 2 runs (12 atoms): 11 s (32 k-points, bands at 1 k-point) and 19 s (108 k-points, bands at 3 k-points) on 16 vCPUs (Intel Xeon).", "HSE06+SOC single point with band energies (12 atoms, 32 k-points, bands at 1 k-point): 90 s on 16 vCPUs (Intel Xeon).", "Together these used 32 vCPU-minutes."]}}